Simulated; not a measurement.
{"formula": "RbK2Gd(PO4)2", "space_group": "P-3m1", "property": "phonon spectrum", "method": {"name": "harmonic phonons by finite displacements in r²SCAN", "program": "Our DFT code for the forces and phonopy 4.13 for the interpolation, with our own scripts for the force constants and sums", "known_error": "In our tests of r²SCAN, 11 of 136 crystals with a measured structure had an imaginary mode, and in 7 crystals whose lowest mode was at 20i to 73i cm⁻¹, VASP's lay within 9 cm⁻¹ of it."}, "notes": ["The force constants are from frozen waves at 4 distinct wavevectors, on a superlattice that is at least 11 Å across.", "The LO–TO splitting is from Born charges and ε∞ found by perturbation theory in our DFT code with PBEsol, on the crystal as relaxed in PBEsol, so the longitudinal modes and the highest frequency are less sure than the rest.", "The optical frequencies at Γ are without the shift of the longitudinal modes.", "The zone's boundary is listed only where a wave doubles the cell.", "The dispersion's lines are in the reciprocal axes of the conventional cell, and run from Γ up to the wave that doubles the primitive cell. A point with * is interpolated, which is least sure for the lowest branches, and can make a real mode imaginary. At ζ = 0 the longitudinal modes have their shift for that direction.", "A negative frequency is an imaginary one.", "The remaining notes are on the crystal's structure and ground state.", "The gap in r²SCAN is typically 20 to 30% too narrow, by our tests.", "r²SCAN can choose the wrong magnetic order, or give one to a crystal that really has none."], "caution": "Some of these results are doubtful; see the notes after them.", "values": {"has_imaginary_modes": true, "most_imaginary_frequency_cm-1": -48, "most_imaginary_at": "A", "highest_frequency_cm-1": 1198, "optical_frequencies_at_gamma_cm-1": [40, 40, 47, 47, 101, 104, 104, 114, 118, 129, 146, 146, 151, 151, 154, 185, 185, 188, 188, 219, 219, 382, 382, 403, 403, 532, 555, 572, 572, 576, 576, 949, 949, 955, 955, 962, 990, 1129, 1176], "highest_longitudinal_frequency_at_gamma_cm-1": 1194, "frequencies_at_zone_boundary_cm-1": {"A": [-48, -48, 41, 41, 58, 58, 62, 99, 114, 114, 129, 129, 135, 135, 137, 152, 152, 154, 171, 171, 196, 196, 240, 267, 384, 384, 402, 402, 549, 551, 574, 574, 574, 574, 950, 950, 954, 954, 978, 989, 1177, 1198], "M": [13, 44, 50, 58, 88, 92, 94, 98, 107, 117, 125, 139, 142, 147, 150, 157, 165, 172, 178, 191, 196, 198, 220, 223, 377, 394, 397, 406, 537, 543, 571, 578, 585, 590, 952, 954, 960, 969, 970, 1096, 1137, 1144], "L": [38, 47, 49, 64, 80, 83, 90, 95, 105, 125, 132, 136, 145, 147, 154, 166, 169, 174, 178, 190, 197, 198, 208, 215, 380, 394, 400, 405, 536, 539, 574, 575, 585, 589, 952, 954, 963, 968, 971, 1077, 1140, 1154]}, "dispersion_cm-1": {"(ζ, 0, 0)": {"ζ = 0": [0, 0, 0, 40, 40, 47, 56, 101, 104, 106, 114, 118, 129, 146, 146, 151, 153, 154, 185, 185, 188, 219, 219, 272, 382, 386, 403, 403, 532, 555, 572, 576, 576, 577, 949, 955, 955, 962, 990, 1068, 1129, 1176], "ζ = 1/4*": [34, 41, 47, 53, 65, 75, 92, 94, 99, 115, 120, 130, 136, 142, 145, 147, 154, 169, 179, 186, 198, 204, 208, 258, 380, 392, 400, 403, 532, 550, 570, 579, 580, 585, 952, 954, 957, 966, 979, 1083, 1130, 1163], "ζ = 1/2": [13, 44, 50, 58, 88, 92, 94, 98, 107, 117, 125, 139, 142, 147, 150, 157, 165, 172, 178, 191, 196, 198, 220, 223, 377, 394, 397, 406, 537, 543, 571, 578, 585, 590, 952, 954, 960, 969, 970, 1096, 1137, 1144]}, "(ζ, ζ, 0)": {"ζ = 0": [0, 0, 0, 40, 40, 47, 56, 101, 104, 106, 114, 118, 129, 146, 146, 151, 153, 154, 185, 185, 188, 219, 219, 272, 382, 386, 403, 403, 532, 555, 572, 576, 576, 577, 949, 955, 955, 962, 990, 1068, 1129, 1176], "ζ = 1/3*": [-42, 45, 45, 82, 82, 89, 110, 110, 120, 120, 124, 128, 131, 153, 153, 167, 176, 176, 181, 181, 190, 208, 208, 213, 379, 393, 393, 407, 539, 539, 566, 576, 592, 592, 954, 954, 957, 975, 975, 1091, 1138, 1138], "ζ = 1/2": [13, 44, 50, 58, 88, 92, 94, 98, 107, 117, 125, 139, 142, 147, 150, 157, 165, 172, 178, 191, 196, 198, 220, 223, 377, 394, 397, 406, 537, 543, 571, 578, 585, 590, 952, 954, 960, 969, 970, 1096, 1137, 1144]}, "(0, 0, ζ)": {"ζ = 0": [0, 0, 0, 40, 40, 47, 47, 104, 104, 105, 114, 118, 144, 146, 146, 151, 151, 154, 185, 185, 188, 188, 219, 280, 382, 382, 403, 403, 546, 555, 572, 572, 576, 576, 949, 949, 955, 955, 977, 990, 1176, 1194], "ζ = 1/4*": [-33, -33, 26, 26, 38, 61, 61, 105, 113, 113, 114, 120, 136, 143, 143, 152, 152, 154, 176, 176, 193, 193, 229, 274, 383, 383, 402, 402, 547, 553, 572, 572, 575, 575, 950, 950, 955, 955, 977, 990, 1176, 1196], "ζ = 1/2": [-48, -48, 41, 41, 58, 58, 62, 99, 114, 114, 129, 129, 135, 135, 137, 152, 152, 154, 171, 171, 196, 196, 240, 267, 384, 384, 402, 402, 549, 551, 574, 574, 574, 574, 950, 950, 954, 954, 978, 989, 1177, 1198]}}, "density_of_states": {"bin_width_cm-1": 100, "percent_of_modes": [18, 32, 7, 7, 3, 14, 0, 0, 0, 12, 2, 5], "percent_imaginary": 0.8}, "mean_frequency_cm-1": null, "zero_point_energy_meV_per_atom": null, "vibrational_entropy_J_per_K_mol_atoms": null, "isochoric_heat_capacity_J_per_K_mol_atoms": null}, "structure": {"cell": {"a": 5.707, "c": 7.738}, "sites": [["Rb", "1a", 0, 0, 0], ["K", "2d", "1/3", "2/3", 0.2715], ["Gd", "1b", 0, 0, 0.5], ["P", "2d", "1/3", "2/3", 0.7452], ["O", "2d", "1/3", "2/3", 0.9397], ["O", "6i", 0.1866, 0.8134, 0.6722]], "relaxed_in": "r²SCAN", "starting_structure": "a calculated one from the Open Quantum Materials Database"}, "ground_state": {"method": "r²SCAN", "program": "our DFT code", "energy_above_hull_meV_per_atom": 11, "magnetic_order": "ferromagnetic", "kind_of_order_is_decided_in_this_method": false}, "notes_on_the_results": {"notes": ["There are imaginary modes at 1 of the 4 wavevectors that were calculated. The lowest calculated mode is 48i cm⁻¹ at A. It has 74% of its kinetic energy on O and 17% on Rb. O moves furthest. So the crystal would distort at 0 K, unless zero-point motion prevents it. Heat can make such a structure stable, which harmonic phonons can't show.", "The sums over the modes don't count as values, since they need every mode to be real. With every imaginary mode, which is 0.8% of all, taken as a real one of the same size, the sums over the zone give a mean frequency of 388 cm⁻¹, a zero-point energy of 72.1 meV per atom, and at 298 K an entropy of 25.4 and a heat capacity of 18.3 J/(K·mol of atoms). The lowest gap in the spectrum runs from 280 to 377 cm⁻¹.", "The forces are those of its calculated ferromagnetic order at 0 K.", "The remaining notes are on the crystal's structure and ground state.", "The magnetic order is undecided, since the lowest states are too close to rank with confidence."]}, "run_times": {"this_property": ["Our DFT code, r²SCAN single point (14 atoms, 4×4×4 k-mesh, spin-polarised): 16 s on 4 vCPUs (AMD EPYC).", "Our DFT code, r²SCAN single point, 48 runs (spin-polarised): from 7 s (14 atoms, 4×4×4 k-mesh) to 64 s (28 atoms, 32 k-points) on 16 vCPUs, summing to 21 min.", "Our DFT code, PBEsol single point, 2 runs (14 atoms, spin-polarised): 10 s (48 k-points) and 24 s (240 k-points) on 4 vCPUs (Intel Xeon).", "Our DFT code, PBEsol relaxation (14 atoms, 48 k-points, spin-polarised, 6 steps): 18 s on 4 vCPUs (Intel Xeon).", "Our DFT code, PBEsol single point with band energies (14 atoms, 240 k-points, bands at 40 k-points, spin-polarised): 7 s on 16 vCPUs (AMD EPYC).", "Our DFT code, PBEsol single point with band energies (14 atoms, 240 k-points, bands at 7 k-points, spin-polarised): 21 s on 4 vCPUs (Intel Xeon).", "Our DFT code, PBEsol DFPT permittivity and Born charges with their ground state (14 atoms, 48 k-points, further k-points of its own for the field's response, spin-polarised): 24 s on 16 vCPUs (Intel Xeon).", "phonopy, phonon spectrum and thermal properties from given force constants (14 atoms): 3 s on 4 vCPUs (AMD EPYC).", "phonopy, phonon density of states from given force constants (14 atoms): 3 s on 4 vCPUs (AMD EPYC).", "phonopy, phonon dispersion from given force constants (14 atoms): 2 s on 4 vCPUs (AMD EPYC).", "Together these used 5.9 vCPU-hours."]}}